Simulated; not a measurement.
{"material": "amorphous SiO₂/largely crystalline HfO₂ with an oxide layer of 75% Ta and 25% Cs", "family": "dipole layers between amorphous silica and largely crystalline hafnia", "design": {"dopant": "Ta", "codopant": "Cs", "share": 25}, "added_cations_1e14_per_cm2": {"Cs": 1.81, "Ta": 5.44}, "method": "Learned potentials made this structure. NEP89 quenched the two films, and PET-MAD relaxed them, and then, with every mass set to 25 u, melted the middle of the stack at 5000 K, held it at 3200 K for 4.5 ps, cooled it to 1400 K in 9 ps and then to 100 K, and relaxed it. r²SCAN at 500 eV (PAW, Γ point, dipole correction) then relaxed it for up to 12 steps, towards 0.12 eV/Å. Atoms tagged 0 stayed where the potentials put them, and those tagged 2 moved as one body. The undoped stacks' and crystalline oxides' values were calculated beforehand in the DFT code, with the same PAW files. A threshold shift is the vacuum step of a blank, which is the same stack with a layer of HfO₂, less this stack's.", "check_against_measurements": "This method missed its check: for six elements, differences between mean shifts were 0.32 V off, where 0.25 was allowed and predicting no change gives 0.44. That supports a large change's direction, and not its size. The other quantities are unchecked. No measured shift was compared for Cs.", "limits": "There is no silicon channel, gate metal or fixed charge, and the layer was put at the interface by hand. The potentials have no explicit long-range electrostatics. PET-MAD's energies favour large dipoles more than r²SCAN's do, so it probably exaggerates differences between layers. The slab's free faces can set its gap. The melt's height is fixed by an assumed volume for each oxide, which the added thickness mostly repeats.", "note": "This is one small glass. Its step scatters from glass to glass by 0.6 to 1.2 V, depending on the layer, so only the mean of many is a prediction. A state's shares are as the DFT code divides it among the atoms, and another division would give other shares.", "zero_of_the_shifts": "The blank only adds HfO₂ to HfO₂, which should shift nothing, yet its vacuum step lies 0.26 ± 0.05 V from that of the stack with no layer, for an unknown cause. So the zero of these shifts is unsure by about that much, and those from the blank were mostly more negative than the measured ones.", "threshold_shift_of_all_cells_V": {"mean": -0.837, "standard_error": 0.093, "cells": 128, "mean_from_the_stack_with_no_layer": -0.572}, "r2SCAN": {"vacuum_step_hafnia_less_silica_eV": -1.153, "slab_gap_eV": 4.048, "highest_filled_state_shares": {"Si": 0.01, "O": 0.96, "Hf": 0.02, "Cs": 0.0, "Ta": 0.02}, "lowest_empty_state_shares": {"Si": 0.0, "O": 0.39, "Hf": 0.2, "Cs": 0.0, "Ta": 0.41}, "threshold_shift_V": -0.387, "largest_force_left_eV_per_angstrom": 0.111, "dopants": {"Cs": {"effective_coordination_number": 6.58, "oxygen_bond_angstrom": 3.205, "share_of_its_oxygens_on_Si": 0.44, "share_of_its_oxygens_on_Hf": 0.56}, "Ta": {"effective_coordination_number": 5.07, "oxygen_bond_angstrom": 1.946, "share_of_its_oxygens_on_Si": 0.36, "share_of_its_oxygens_on_Hf": 0.61}}, "Si_O_Si_bridges": 41, "oxygens_on_one_Si": 14, "O_O_bonds": 0}, "structure_from_the_learned_potentials": {"cell_angstrom": [10.5, 10.5, 30.0], "elements": "Si O Si O O O O Si Si Si O Si Si O O O O O Si O O O Si Si O O Si O O Si Si O Si O O O O O Si O O Si O O O O O Si Si O O O O Si Si O O O O O O Si Si O O O O Si O Si O O O Hf Hf O Hf Hf O Hf Hf O O O O O O O O O Hf Hf Hf O O O O O O O Hf Hf Hf Hf O O O O Hf O O O Hf O O Hf O O O O O Hf O O O O O Hf O O O O Hf O Hf Hf Hf Hf O O O O O Hf O Cs O O O O O O O O O O O O Ta Ta Ta O Cs Ta O Ta O Ta", "tags": "111110010000110110011101010101100001001110000101001011000001110010111011222111211211211111222111121211121212111112122212112122121112111112111221111111111111111111111111", "positions_angstrom": [[6.425, 6.842, 9.66], [2.24, 6.488, 12.97], [5.704, 5.699, 12.652], [3.853, 9.666, 13.696], [7.276, 0.306, 9.837], [4.228, 0.771, 5.954], [3.615, 0.023, 8.308], [0.187, 5.247, 9.59], [8.544, 1.323, 6.07], [1.654, 8.799, 6.574], [7.317, 7.693, 6.051], [6.32, 3.353, 6.106], [7.89, 3.989, 13.714], [7.324, 3.034, 9.801], [10.498, 6.438, 8.495], [6.308, 6.006, 11.111], [9.238, 4.679, 9.98], [3.289, 8.769, 6.405], [4.272, 9.977, 6.923], [6.993, 8.256, 10.183], [0.734, 0.361, 12.111], [9.363, 3.988, 14.381], [1.027, 1.058, 5.785], [5.855, 3.037, 9.145], [3.034, 5.487, 7.971], [4.88, 2.03, 9.949], [7.544, 6.204, 6.693], [0.727, 5.947, 10.94], [8.376, 9.32, 7.934], [4.752, 1.142, 11.296], [8.628, 3.36, 10.677], [3.107, 3.1, 7.08], [0.102, 6.146, 6.915], [7.594, 2.522, 5.521], [7.888, 10.376, 5.654], [9.852, 2.292, 10.744], [9.104, 5.886, 6.386], [1.35, 9.315, 8.116], [3.608, 1.436, 16.273], [9.82, 10.452, 9.802], [5.091, 4.462, 9.198], [2.081, 4.222, 7.615], [1.308, 1.248, 7.39], [0.946, 4.78, 6.608], [2.177, 1.953, 5.007], [0.566, 0.358, 17.926], [8.712, 1.345, 7.714], [6.64, 9.678, 10.836], [7.343, 9.203, 6.654], [6.665, 4.953, 6.113], [3.37, 1.446, 12.093], [1.139, 9.95, 5.527], [5.061, 10.073, 10.945], [4.054, 5.708, 9.186], [8.544, 0.18, 8.838], [5.803, 9.532, 7.046], [6.145, 2.661, 7.584], [0.892, 7.412, 6.265], [7.179, 6.339, 8.272], [7.026, 5.39, 13.639], [1.199, 4.068, 9.016], [0.257, 0.935, 10.701], [2.012, 0.276, 8.502], [4.918, 3.121, 5.269], [1.501, 7.362, 18.528], [10.025, 1.533, 5.425], [1.677, 0.981, 9.888], [2.154, 5.631, 11.63], [4.935, 7.051, 9.043], [3.613, 2.255, 5.78], [4.814, 4.312, 12.724], [7.278, 9.772, 12.343], [2.151, 9.618, 23.144], [9.157, 7.947, 24.275], [0.418, 5.51, 22.666], [5.37, 6.941, 18.875], [9.22, 2.53, 22.001], [10.262, 2.131, 14.593], [9.167, 4.521, 23.172], [1.732, 9.086, 17.189], [5.621, 7.972, 20.574], [7.408, 6.702, 24.402], [7.482, 0.681, 17.901], [7.39, 1.137, 21.885], [5.655, 1.555, 23.849], [5.693, 4.312, 19.581], [1.462, 2.391, 13.571], [7.43, 6.276, 20.704], [2.191, 1.519, 20.152], [5.591, 9.659, 19.354], [3.898, 0.219, 23.682], [7.399, 0.219, 23.693], [5.655, 7.955, 24.268], [3.267, 10.445, 16.81], [3.901, 3.606, 21.589], [0.487, 6.304, 20.686], [2.33, 9.591, 19.213], [3.91, 9.141, 24.985], [9.113, 6.491, 18.8], [9.158, 1.551, 23.865], [0.492, 0.359, 19.959], [2.468, 4.43, 16.682], [3.941, 0.256, 19.999], [3.918, 5.514, 22.665], [3.707, 6.307, 20.689], [2.157, 1.555, 23.847], [5.641, 1.567, 20.088], [2.146, 7.048, 22.468], [9.339, 10.337, 17.209], [3.969, 1.071, 21.879], [1.025, 0.423, 15.008], [7.428, 8.9, 20.923], [2.164, 2.601, 22.042], [5.668, 4.527, 23.162], [7.441, 3.8, 17.606], [0.397, 0.217, 23.692], [5.648, 7.047, 22.462], [3.907, 6.7, 24.405], [2.929, 4.383, 14.733], [0.403, 9.137, 24.993], [0.606, 5.15, 16.911], [7.346, 0.276, 19.898], [7.397, 9.14, 24.993], [0.353, 8.961, 20.833], [2.167, 4.525, 23.163], [0.408, 6.696, 24.411], [7.551, 3.663, 21.299], [7.423, 5.511, 22.664], [0.435, 3.591, 21.662], [9.167, 1.628, 16.206], [10.352, 8.821, 16.466], [5.657, 9.62, 23.133], [7.04, 2.161, 16.597], [9.003, 9.457, 19.06], [7.829, 4.69, 19.334], [9.1, 7.8, 20.421], [5.659, 2.576, 21.922], [2.154, 7.95, 24.273], [2.495, 2.504, 16.833], [9.201, 1.398, 20.143], [0.425, 1.111, 21.922], [9.16, 7.044, 22.467], [9.151, 9.614, 23.147], [2.073, 7.889, 20.491], [5.074, 1.937, 16.754], [9.676, 7.312, 13.564], [2.313, 4.756, 18.874], [3.58, 1.591, 14.615], [9.031, 1.214, 13.382], [2.255, 4.06, 11.929], [8.076, 3.599, 12.157], [9.778, 4.113, 19.316], [1.601, 8.893, 13.392], [4.21, 5.249, 17.161], [4.876, 6.947, 13.327], [6.945, 0.223, 15.2], [7.068, 2.777, 14.496], [5.905, 1.59, 12.358], [0.41, 5.512, 18.753], [2.124, 0.281, 13.496], [4.32, 5.362, 19.041], [3.324, 5.971, 10.59], [5.876, 8.232, 16.38], [3.168, 7.918, 13.913], [3.853, 8.932, 21.035], [3.258, 3.249, 13.315], [2.769, 7.865, 15.743], [7.219, 0.824, 13.51]]}, "structure_after_r2SCAN": {"cell_angstrom": [10.5, 10.5, 30.0], "elements": "Si O Si O O O O Si Si Si O Si Si O O O O O Si O O O Si Si O O Si O O Si Si O Si O O O O O Si O O Si O O O O O Si Si O O O O Si Si O O O O O O Si Si O O O O Si O Si O O O Hf Hf O Hf Hf O Hf Hf O O O O O O O O O Hf Hf Hf O O O O O O O Hf Hf Hf Hf O O O O Hf O O O Hf O O Hf O O O O O Hf O O O O O Hf O O O O Hf O Hf Hf Hf Hf O O O O O Hf O Cs O O O O O O O O O O O O Ta Ta Ta O Cs Ta O Ta O Ta", "tags": "111110010000110110011101010101100001001110000101001011000001110010111011222111211211211111222111121211121212111112122212112122121112111112111221111111111111111111111111", "positions_angstrom": [[6.444, 6.866, 9.642], [2.287, 6.484, 12.956], [5.807, 5.716, 12.598], [3.948, 9.671, 13.654], [7.27, 0.331, 9.813], [4.228, 0.771, 5.954], [3.615, 0.023, 8.308], [0.199, 5.243, 9.585], [8.544, 1.323, 6.07], [1.654, 8.799, 6.574], [7.317, 7.693, 6.051], [6.32, 3.353, 6.106], [7.982, 4.038, 13.681], [7.324, 3.044, 9.797], [10.498, 6.438, 8.495], [6.384, 6.009, 11.065], [9.24, 4.689, 9.952], [3.289, 8.769, 6.405], [4.272, 9.977, 6.923], [7.018, 8.276, 10.173], [0.777, 0.396, 12.109], [9.469, 4.058, 14.308], [1.027, 1.058, 5.785], [5.859, 3.047, 9.138], [3.034, 5.487, 7.971], [4.894, 2.023, 9.924], [7.544, 6.204, 6.693], [0.75, 5.904, 10.951], [8.376, 9.32, 7.934], [4.796, 1.14, 11.271], [8.64, 3.368, 10.646], [3.107, 3.1, 7.08], [0.102, 6.146, 6.915], [7.594, 2.522, 5.521], [7.888, 10.376, 5.654], [9.862, 2.301, 10.706], [9.104, 5.886, 6.386], [1.35, 9.315, 8.116], [3.862, 1.387, 16.196], [9.809, 10.444, 9.824], [5.095, 4.471, 9.196], [2.081, 4.222, 7.615], [1.308, 1.248, 7.39], [0.946, 4.78, 6.608], [2.177, 1.953, 5.007], [0.926, 0.35, 17.868], [8.712, 1.345, 7.714], [6.676, 9.697, 10.825], [7.343, 9.203, 6.654], [6.665, 4.953, 6.113], [3.4, 1.426, 12.04], [1.139, 9.95, 5.527], [5.097, 10.07, 10.941], [4.068, 5.726, 9.17], [8.544, 0.18, 8.838], [5.803, 9.532, 7.046], [6.145, 2.661, 7.584], [0.892, 7.412, 6.265], [7.179, 6.339, 8.272], [7.128, 5.44, 13.596], [1.202, 4.063, 9.011], [0.264, 0.94, 10.697], [2.012, 0.276, 8.502], [4.918, 3.121, 5.269], [1.865, 7.334, 18.472], [10.025, 1.533, 5.425], [1.671, 0.991, 9.875], [2.197, 5.622, 11.622], [4.949, 7.072, 9.036], [3.613, 2.255, 5.78], [4.944, 4.327, 12.643], [7.359, 9.836, 12.304], [2.569, 9.585, 23.07], [9.575, 7.914, 24.201], [0.836, 5.477, 22.592], [5.773, 6.894, 18.775], [9.638, 2.495, 21.926], [10.386, 2.214, 14.5], [9.584, 4.488, 23.098], [2.022, 9.024, 17.148], [6.02, 7.921, 20.493], [7.825, 6.669, 24.329], [7.816, 0.648, 17.848], [7.807, 1.11, 21.816], [6.073, 1.522, 23.775], [6.068, 4.269, 19.559], [1.607, 2.44, 13.554], [7.828, 6.249, 20.632], [2.612, 1.494, 20.094], [5.995, 9.609, 19.294], [4.316, 0.186, 23.608], [7.817, 0.186, 23.619], [6.072, 7.922, 24.194], [3.517, 10.377, 16.662], [4.313, 3.573, 21.538], [0.898, 6.269, 20.619], [2.715, 9.572, 19.158], [4.327, 9.108, 24.911], [9.51, 6.463, 18.738], [9.575, 1.518, 23.791], [0.92, 0.332, 19.9], [2.825, 4.372, 16.652], [4.352, 0.214, 19.945], [4.335, 5.48, 22.591], [4.132, 6.288, 20.614], [2.574, 1.522, 23.773], [6.051, 1.526, 20.03], [2.564, 7.015, 22.394], [9.7, 10.369, 17.155], [4.382, 1.044, 21.815], [1.13, 0.476, 14.954], [7.826, 8.862, 20.878], [2.582, 2.57, 21.983], [6.086, 4.494, 23.088], [7.755, 3.771, 17.559], [0.814, 0.184, 23.618], [6.066, 7.014, 22.388], [4.325, 6.667, 24.332], [3.157, 4.374, 14.69], [0.821, 9.104, 24.919], [0.968, 5.091, 16.865], [7.751, 0.228, 19.844], [7.814, 9.107, 24.919], [0.751, 8.932, 20.776], [2.584, 4.492, 23.089], [0.826, 6.663, 24.338], [7.968, 3.636, 21.22], [7.84, 5.478, 22.59], [0.852, 3.564, 21.59], [9.394, 1.655, 16.142], [10.654, 8.811, 16.43], [6.074, 9.587, 23.059], [7.302, 2.134, 16.576], [9.381, 9.431, 18.997], [8.208, 4.658, 19.267], [9.494, 7.786, 20.355], [6.072, 2.539, 21.858], [2.571, 7.917, 24.199], [2.79, 2.456, 16.82], [9.612, 1.363, 20.071], [0.84, 1.087, 21.851], [9.578, 7.011, 22.393], [9.569, 9.581, 23.073], [2.471, 7.857, 20.426], [5.336, 1.846, 16.698], [9.729, 7.499, 13.4], [2.697, 4.753, 18.834], [3.752, 1.595, 14.549], [9.134, 1.288, 13.315], [2.372, 4.058, 11.906], [8.104, 3.59, 12.136], [10.137, 4.071, 19.254], [1.703, 8.904, 13.347], [4.602, 5.15, 17.088], [4.973, 6.967, 13.245], [7.138, 0.25, 15.124], [7.189, 2.827, 14.487], [5.915, 1.63, 12.35], [0.772, 5.471, 18.698], [2.222, 0.296, 13.453], [4.721, 5.32, 18.962], [3.334, 6.008, 10.565], [6.065, 8.29, 16.27], [3.276, 7.918, 13.848], [4.256, 8.899, 20.974], [3.423, 3.241, 13.262], [2.978, 7.808, 15.687], [7.321, 0.91, 13.455]]}, "run_times": ["melt and quench of 2 cells with the learned potential PET-MAD, 64 runs (168 atoms): 2,110 to 6,771 s each on 4 vCPUs (AMD EPYC, Intel Xeon).", "r²SCAN relaxation, 128 runs (168 atoms): 144 to 1,174 s each on 16 vCPUs (AMD EPYC, Intel Xeon).", "HSE06 single point, 4 runs (168 atoms): 467 to 1,101 s each on 16 vCPUs (AMD EPYC)."]}